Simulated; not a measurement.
{"formula": "Ba3Bi2", "space_group": "P-3m1", "property": "Bader charges", "method": {"name": "r²SCAN+rVV10, with Bader's analysis of the density", "program": "our DFT code", "known_error": "In our tests on over 100 crystals, our DFT code's and VASP's mean charges of an element differed by 0.01 e in the median, and by about 0.3 e at most, in perchlorates, where our DFT code's match a calculation with all the electrons."}, "notes": ["A Bader charge is not an oxidation state: in a salt it's usually smaller, and in an alloy it also counts how the atoms share the space.", "Our own script averages the atoms' charges, and gives any maximum of the density on a bond between two like atoms of a non-metal or metalloid to those atoms.", "The values leave out spin–orbit coupling.", "The remaining notes are on the crystal's structure and ground state.", "The ground state's two gaps alone don't show whether spin–orbit coupling has inverted the bands.", "Without spin–orbit coupling, the gap in r²SCAN+rVV10 of a compound of Pb, Bi or Po can be far wider than the real one, as it is in PbTe and Bi₂Te₃.", "With spin–orbit coupling a gap in r²SCAN+rVV10 is usually too narrow, unless the bands are inverted, so it needn't be nearer the real one than the gap without."], "values": {"mean_charges_e": {"Ba": 1.24, "Bi": -1.86}, "mean_basin_volumes_Å3": {"Ba": 33.5, "Bi": 64.6}}, "structure": {"cell": {"a": 5.972, "c": 7.439}, "sites": [["Ba", "1a", 0, 0, 0], ["Ba", "2d", "1/3", "2/3", 0.304], ["Bi", "2d", "1/3", "2/3", 0.7883]], "relaxed_in": "r²SCAN+rVV10", "starting_structure": "a calculated one from the Alexandria database"}, "ground_state": {"method": "r²SCAN+rVV10", "program": "our DFT code", "energy_above_hull_meV_per_atom": 21, "magnetic_order": "none"}, "notes_on_the_results": {"notes": ["The remaining notes are on the crystal's structure and ground state.", "The crystal's relaxation began in space group C2/m with 15 atoms in the primitive cell, and ended within 0.03 Å of the higher symmetry of space group P-3m1.", "The crystal lies 21 meV per atom above another structure of this formula, one built by analogy with a form of Ba₃P₂, in space group I-42d."]}, "run_times": {"this_property": ["Our DFT code, r²SCAN+rVV10 single point with Bader charges (5 atoms, 240 k-points): 24 s on 4 vCPUs (AMD EPYC)."]}}